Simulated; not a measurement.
{"formula": "BaCl2", "space_group": "Pnma", "property": "spin–orbit splittings at the band edges", "method": {"name": "r²SCAN with spin–orbit coupling", "program": "dft", "known_error": "In our tests on 11 semiconductors with no atom heavier than tellurium, r²SCAN's split-off energies were typically 5% under the measured ones (in Carrier and Wei, arXiv:cond-mat/0403409), while its gaps are usually too narrow, and its spin splittings have had only one test against measurement (Sakano et al., arXiv:1205.3005)."}, "notes": ["The bands, and so the gap, were made self-consistent with spin–orbit coupling, with no atom moved.", "The crystal has an inversion, which with time reversal keeps every level twofold, so no band's spins are split.", "The remaining notes are on the crystal's structure and ground state.", "The gap of a halide in r²SCAN+rVV10 is typically 25 to 35% too narrow, by our tests."], "caution": "Some of these results are doubtful; see the notes after them.", "structure": {"cell": {"a": 7.823, "b": 4.704, "c": 9.423}, "sites": [["Ba", "4c", 0.2486, 0.25, 0.1195], ["Cl", "4c", 0.0306, 0.25, 0.8284], ["Cl", "4c", 0.1435, 0.25, 0.4315]], "relaxed_in": "r²SCAN+rVV10", "starting_structure": "a measured one from the Crystallography Open Database"}, "values": {"r²SCAN_gap_without_the_coupling_eV": 5.51, "r²SCAN_gap_with_the_coupling_eV": 5.46, "valence_top_at": "Γ", "conduction_bottom_at": "Γ", "valence_spin_splitting_meV": 0, "valence_spin_splitting_coefficient_α_eV_Å": 0, "conduction_spin_splitting_meV": 0, "conduction_spin_splitting_coefficient_α_eV_Å": 0}, "ground_state": {"method": "r²SCAN+rVV10", "program": "dft", "energy_above_hull_meV_per_atom": 0, "magnetic_order": "none"}, "notes_on_the_results": {"notes": ["Without the coupling, the valence edge at Γ has three levels within 53 meV. With it, the second pair of levels there lies 27 meV lower than the first, and the third 193 meV lower. The closest fit to one threefold level has a split-off energy of 176 meV. That doesn't count as a value, since without the coupling another level lies only 286 meV beyond them, and may be among those pairs.", "Without the coupling, the conduction edge isn't a threefold level that lies clear of the other bands, so it gets no split-off energy."]}, "run_times": {"this_property": ["r²SCAN single point, 2 runs (12 atoms): 7 s (45 k-points) and 13 s (108 k-points) on 4 vCPUs (AMD EPYC).", "r²SCAN single point with band energies (12 atoms, 45 k-points, bands at 67 k-points): 11 s on 16 vCPUs (AMD EPYC).", "r²SCAN single point with band energies (12 atoms, 45 k-points, bands at 14 k-points): 10 s on 4 vCPUs (AMD EPYC).", "r²SCAN+SOC single point with band energies (12 atoms, 45 k-points, with a search for the band edges over many further k-points): 15 s on 16 vCPUs (AMD EPYC).", "Together these used 8.9 vCPU-minutes."]}}